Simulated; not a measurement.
{"formula": "SrPd2Au10", "space_group": "Fmmm", "property": "Bader charges", "method": {"name": "r²SCAN, with Bader's analysis of the density", "program": "our DFT code", "known_error": "In our tests on over 100 crystals, our DFT code's and VASP's mean charges of an element differed by 0.01 e in the median, and by about 0.3 e at most, in perchlorates, where our DFT code's match a calculation with all the electrons."}, "notes": ["Sites are numbered by element in the order of the structure's list, and are given only where an element's atoms differ by 0.05 e or more.", "A Bader charge is not an oxidation state: in a salt it's usually smaller, and in an alloy it also counts how the atoms share the space.", "Our own script averages the atoms' charges, and gives any maximum of the density on a bond between two like atoms of a non-metal or metalloid to those atoms.", "Electrons between the atoms, as in an electride, count as an atom's unless the density has a maximum there.", "The values leave out spin–orbit coupling."], "values": {"mean_charges_e": {"Sr": 1.52, "Pd": -0.02, "Au": -0.15}, "charges_of_unlike_sites_e": {"Au1": -0.11, "Au2": -0.18, "Au3": -0.13}, "mean_basin_volumes_Å3": {"Sr": 17.8, "Pd": 15.9, "Au": 19.6}}, "structure": {"cell": {"a": 5.671, "b": 13.171, "c": 13.167}, "sites": [["Sr", "4a", 0, 0, 0], ["Pd", "8d", 0.25, 0, 0.25], ["Au", "8e", 0.25, 0.25, 0], ["Au", "16m", 0, 0.1079, 0.3895], ["Au", "16m", 0, 0.1695, 0.1759]], "relaxed_in": "r²SCAN", "starting_structure": "a calculated one from the Alexandria database"}, "ground_state": {"method": "r²SCAN", "program": "our DFT code", "energy_above_hull_meV_per_atom": 26, "magnetic_order": "none"}, "run_times": {"this_property": ["Our DFT code, r²SCAN single point with Bader charges (13 atoms, 360 k-points): 12 s on 16 vCPUs (AMD EPYC)."]}}